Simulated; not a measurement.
{"formula": "Ti3NiRh2Ga3", "space_group": "P-62m", "property": "orbital make-up of the electronic states", "method": {"name": "r²SCAN, with Löwdin's projections of the states", "program": "our DFT code", "known_error": "In our tests on 61 crystals, our DFT code and VASP agreed within 0.05 eV on a centre and 1 point on a share nine times in ten, but another choice of orbitals often changes a share by 10 to 60% of itself, and typically moves a centre by 0.1 eV, or by 0.3 for an early metal's d and 0.7 for a metal's p."}, "notes": ["Our DFT code projects the states on free atoms' orbitals, made orthogonal by Löwdin's method, and our own script averages over energy, so counts and shares are approximate.", "A shell's centre is the mean energy of the middle 80% of its filled states, over all its element's atoms, and its marks are the means around their 10% and 90% points. Its count includes its share of the bonds, so a formally empty shell has one too.", "Energies are from the Fermi level, and states are counted down to −12 eV, or −17 for Ti 3d, Ga 4s and Ga 4p. A shell may have gaps between its marks, so its centre is a mean and needn't be a level. Weight in a distant band can pull a mark far out, and the centre too.", "Densities of states are of both spins, and are converged to about 5%, except beside narrow peaks and in dips. Those at the Fermi level are averaged over about 0.1 eV, so beside a steep edge they take in its tail.", "The rest of the states lies in shells that aren't named, such as most elements' outer s, or in no orbital, as between the atoms. Most metals' empty p shells aren't projected on, so their neighbours' counts and shares take in part of that weight."], "structure": {"cell": {"a": 7.059, "c": 3.012}, "sites": [["Ti", "3f", 0.3852, 0, 0], ["Ni", "1a", 0, 0, 0], ["Rh", "2d", "1/3", "2/3", 0.5], ["Ga", "3g", 0.7295, 0, 0.5]], "relaxed_in": "r²SCAN", "starting_structure": "a calculated one from the Open Quantum Materials Database"}, "values": {"filled_shells": {"Ti 3d": {"electrons_per_atom": 2.8, "centre_eV": -2.13, "lower_mark_eV": -4.9, "upper_mark_eV": -0.4}, "Ni 3d": {"electrons_per_atom": 8.8, "centre_eV": -2.21, "lower_mark_eV": -3.5, "upper_mark_eV": -1.0}, "Rh 4d": {"electrons_per_atom": 8.3, "centre_eV": -3.26, "lower_mark_eV": -4.6, "upper_mark_eV": -1.8}, "Ga 4s": {"electrons_per_atom": 1.2, "centre_eV": -7.03, "lower_mark_eV": -9.2, "upper_mark_eV": -2.7}, "Ga 4p": {"electrons_per_atom": 2.5, "centre_eV": -3.21, "lower_mark_eV": -6.7, "upper_mark_eV": -0.6}}, "states_at_the_fermi_level_per_eV_per_atom": 0.21, "mean_states_per_eV_per_atom_in_ranges_from_the_fermi_level": {"−1.5 to 0 eV": 0.65, "−0.3 to 0 eV": 0.37, "0 to 0.3 eV": 0.38, "0 to 1.5 eV": 0.84}, "shares_at_the_fermi_level_percent": {"Ti 3d": 53, "Ga 4p": 19, "Ni 3d": 13, "Rh 4d": 8, "Ga 4s": 1, "the rest": 6}, "states_at_the_fermi_level_per_eV_per_atom_of_its_element": {"Ti 3d": 0.33, "Ni 3d": 0.25, "Rh 4d": 0.08, "Ga 4s": 0.007, "Ga 4p": 0.12}}, "ground_state": {"method": "r²SCAN", "program": "our DFT code", "energy_above_hull_meV_per_atom": 0, "magnetic_order": "none"}, "notes_on_the_results": {"notes": ["Within 1.5 eV of the Fermi level the density of states, per eV and atom and averaged over about 0.1 eV, is highest (1.60) at the upper end of that range. Within 1.5 eV of the Fermi level it is lowest (0.21) at −0.05 eV."]}, "run_times": {"this_property": ["Our DFT code, r²SCAN single point with density of states (9 atoms, 432 k-points, 2,662-point k-mesh for the density of states): 24 s on 16 vCPUs (AMD EPYC)."]}}